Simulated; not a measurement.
{"material": "amorphous SiO₂/largely crystalline HfO₂ with an oxide layer of 75% Li and 25% Ga", "family": "dipole layers between amorphous silica and largely crystalline hafnia", "design": {"dopant": "Li", "codopant": "Ga", "share": 25}, "added_cations_1e14_per_cm2": {"Ga": 1.81, "Li": 5.44}, "method": "Learned potentials made this structure. NEP89 quenched the two films, and PET-MAD relaxed them, and then, with every mass set to 25 u, melted the middle of the stack at 5000 K, held it at 3200 K for 4.5 ps, cooled it to 1400 K in 9 ps and then to 100 K, and relaxed it. r²SCAN at 500 eV (PAW, Γ point, dipole correction) then relaxed it for up to 12 steps, towards 0.12 eV/Å. Atoms tagged 0 stayed where the potentials put them, and those tagged 2 moved as one body. The undoped stacks' and crystalline oxides' values were calculated beforehand in the DFT code, with the same PAW files. A threshold shift is the vacuum step of a blank, which is the same stack with a layer of HfO₂, less this stack's.", "check_against_measurements": "This method missed its check: for six elements, differences between mean shifts were 0.32 V off, where 0.25 was allowed and predicting no change gives 0.44. That supports a large change's direction, and not its size. The other quantities are unchecked. No measured shift was compared for Ga. No measured shift was compared for Li.", "limits": "There is no silicon channel, gate metal or fixed charge, and the layer was put at the interface by hand. The potentials have no explicit long-range electrostatics. PET-MAD's energies favour large dipoles more than r²SCAN's do, so it probably exaggerates differences between layers. The slab's free faces can set its gap. The melt's height is fixed by an assumed volume for each oxide, which the added thickness mostly repeats.", "note": "This is one small glass. Its step scatters from glass to glass by 0.6 to 1.2 V, depending on the layer, so only the mean of many is a prediction. A state's shares are as the DFT code divides it among the atoms, and another division would give other shares.", "zero_of_the_shifts": "The blank only adds HfO₂ to HfO₂, which should shift nothing, yet its vacuum step lies 0.26 ± 0.05 V from that of the stack with no layer, for an unknown cause. So the zero of these shifts is unsure by about that much, and those from the blank were mostly more negative than the measured ones.", "threshold_shift_of_all_cells_V": {"mean": -0.715, "standard_error": 0.075, "cells": 126, "mean_from_the_stack_with_no_layer": -0.449}, "r2SCAN": {"vacuum_step_hafnia_less_silica_eV": -0.677, "slab_gap_eV": 4.51, "highest_filled_state_shares": {"Si": 0.0, "O": 0.95, "Hf": 0.05, "Ga": 0.0, "Li": 0.0}, "lowest_empty_state_shares": {"Si": 0.0, "O": 0.4, "Hf": 0.6, "Ga": 0.0, "Li": 0.0}, "threshold_shift_V": -1.465, "largest_force_left_eV_per_angstrom": 0.117, "dopants": {"Ga": {"effective_coordination_number": 4.36, "oxygen_bond_angstrom": 1.871, "share_of_its_oxygens_on_Si": 0.44, "share_of_its_oxygens_on_Hf": 0.56}, "Li": {"effective_coordination_number": 3.19, "oxygen_bond_angstrom": 1.989, "share_of_its_oxygens_on_Si": 0.56, "share_of_its_oxygens_on_Hf": 0.72}}, "Si_O_Si_bridges": 42, "oxygens_on_one_Si": 12, "O_O_bonds": 0}, "structure_from_the_learned_potentials": {"cell_angstrom": [10.5, 10.5, 28.0], "elements": "Si Si O O O Si O Si Si O O Si O O Si O O O O O O Si O O Si Si Si Si O O O Si O O O O Si O Si O O O O O Si O O O Si O O Si O Si O O Si O O O Si O Si O O O O O Si O Si O Hf O Hf O O O O O O O O O Hf Hf Hf Hf O O O O O O O Hf Hf Hf O O O O O Hf Hf O O O O Hf O Hf O O O Hf O Hf Hf O Hf O O Hf O O O O Hf Hf Hf O Hf O O O O O Hf O Hf O O O Ga O Ga O Li O O O Li Li O Li Li Li", "tags": "11010011101110000100101101000010011000100000001101111100010111110011101111111111112121212122211211222122222122221212212212121221212111212111122211111111111111", "positions_angstrom": [[8.232, 2.495, 14.889], [5.731, 7.548, 9.73], [6.332, 1.3, 5.411], [3.626, 4.109, 11.253], [5.314, 8.679, 8.619], [4.929, 1.329, 6.265], [4.821, 2.048, 11.963], [7.749, 4.033, 10.783], [1.359, 6.812, 13.467], [9.841, 3.925, 7.138], [6.184, 4.219, 11.118], [8.821, 1.291, 12.037], [1.029, 3.67, 11.664], [1.359, 10.039, 5.658], [8.41, 9.022, 7.605], [3.289, 8.158, 5.838], [5.456, 6.79, 6.634], [8.615, 5.217, 11.502], [3.045, 9.826, 7.851], [9.927, 9.384, 7.176], [4.479, 6.639, 10.224], [8.284, 3.799, 7.6], [2.346, 1.528, 10.871], [8.809, 1.388, 13.702], [10.483, 0.13, 6.303], [8.914, 6.556, 12.397], [7.74, 1.018, 6.185], [6.879, 6.454, 7.329], [4.402, 2.863, 6.345], [0.426, 1.409, 7.173], [10.309, 1.368, 11.364], [3.821, 6.833, 6.617], [3.861, 0.31, 5.575], [6.737, 2.973, 14.663], [8.322, 1.98, 16.473], [8.003, 7.577, 7.0], [0.567, 2.962, 7.564], [3.082, 6.84, 8.095], [0.937, 2.327, 10.677], [7.867, 2.301, 7.172], [8.279, 9.181, 9.197], [9.19, 0.723, 5.432], [6.716, 6.516, 8.948], [3.444, 5.372, 5.991], [4.472, 10.071, 8.624], [1.948, 3.514, 6.99], [3.087, 9.259, 15.354], [4.356, 0.086, 10.139], [2.856, 9.693, 6.22], [7.752, 6.866, 13.438], [8.08, 2.588, 11.463], [3.433, 5.81, 9.256], [6.518, 8.33, 10.94], [1.867, 1.66, 15.414], [8.104, 3.951, 9.192], [0.556, 2.949, 9.182], [3.469, 4.04, 6.94], [0.584, 8.273, 17.106], [7.447, 10.14, 6.967], [1.897, 6.414, 14.952], [4.967, 3.696, 12.075], [3.796, 10.28, 12.597], [2.196, 4.791, 11.401], [10.31, 6.308, 13.244], [3.98, 4.497, 8.445], [5.157, 0.792, 7.798], [2.011, 5.511, 9.971], [8.144, 10.355, 11.617], [3.781, 0.914, 11.409], [7.414, 4.981, 6.904], [8.055, 8.943, 10.78], [9.08, 7.848, 11.387], [7.338, 6.121, 18.491], [9.339, 3.676, 14.937], [7.697, 1.325, 18.37], [3.282, 1.624, 16.282], [9.237, 2.681, 18.847], [5.84, 6.686, 15.345], [7.214, 10.016, 17.656], [4.482, 10.093, 17.547], [2.16, 5.379, 18.21], [7.385, 4.771, 16.803], [2.307, 9.476, 22.58], [5.818, 7.689, 18.893], [2.305, 2.791, 21.055], [9.313, 4.038, 17.08], [5.805, 8.04, 21.06], [9.081, 9.066, 17.364], [4.055, 6.637, 20.574], [5.648, 5.112, 18.754], [9.307, 9.472, 22.585], [7.555, 9.159, 20.768], [2.305, 1.415, 22.527], [9.31, 7.86, 18.959], [2.402, 2.597, 18.975], [4.057, 0.126, 22.152], [2.488, 9.063, 17.331], [5.748, 4.707, 15.377], [2.306, 6.666, 22.53], [0.556, 9.159, 20.765], [0.558, 6.638, 20.573], [0.754, 0.873, 16.349], [0.555, 3.909, 20.762], [5.806, 2.792, 21.055], [7.557, 0.125, 22.153], [2.303, 4.224, 22.581], [7.554, 6.639, 20.574], [0.065, 5.671, 16.588], [4.054, 1.388, 20.571], [7.556, 5.375, 22.153], [0.558, 1.387, 20.569], [9.306, 2.791, 21.054], [7.618, 7.541, 16.965], [5.807, 4.22, 22.584], [9.552, 0.206, 18.407], [4.055, 5.375, 22.156], [7.557, 1.387, 20.57], [5.765, 8.621, 17.016], [0.556, 5.375, 22.152], [9.306, 6.662, 22.528], [0.635, 1.57, 18.354], [4.056, 3.91, 20.767], [2.296, 7.788, 18.974], [9.306, 8.041, 21.059], [4.002, 4.799, 16.396], [4.059, 9.162, 20.763], [9.306, 1.411, 22.523], [9.239, 5.339, 18.683], [2.307, 8.042, 21.058], [3.889, 1.392, 18.363], [0.557, 0.126, 22.151], [1.61, 0.835, 14.014], [4.019, 6.169, 18.534], [9.098, 8.831, 15.319], [5.805, 9.469, 22.589], [1.398, 8.378, 13.163], [9.306, 4.222, 22.582], [0.704, 3.291, 17.232], [1.94, 4.705, 16.256], [2.169, 0.127, 18.522], [0.458, 6.61, 18.456], [5.807, 1.41, 22.522], [7.556, 3.91, 20.765], [5.803, 6.661, 22.53], [7.438, 7.867, 14.92], [5.809, 2.071, 18.69], [2.435, 9.742, 13.729], [4.954, 4.396, 13.51], [3.841, 7.16, 15.228], [6.114, 9.26, 15.054], [2.276, 5.907, 12.517], [1.738, 3.217, 14.883], [0.267, 3.622, 13.704], [4.443, 0.192, 15.621], [3.954, 7.555, 17.065], [10.119, 0.007, 14.761], [5.56, 9.586, 13.226], [10.481, 7.284, 15.548]]}, "structure_after_r2SCAN": {"cell_angstrom": [10.5, 10.5, 28.0], "elements": "Si Si O O O Si O Si Si O O Si O O Si O O O O O O Si O O Si Si Si Si O O O Si O O O O Si O Si O O O O O Si O O O Si O O Si O Si O O Si O O O Si O Si O O O O O Si O Si O Hf O Hf O O O O O O O O O Hf Hf Hf Hf O O O O O O O Hf Hf Hf O O O O O Hf Hf O O O O Hf O Hf O O O Hf O Hf Hf O Hf O O Hf O O O O Hf Hf Hf O Hf O O O O O Hf O Hf O O O Ga O Ga O Li O O O Li Li O Li Li Li", "tags": "11010011101110000100101101000010011000100000001101111100010111110011101111111111112121212122211211222122222122221212212212121221212111212111122211111111111111", "positions_angstrom": [[7.913, 2.484, 14.655], [5.682, 7.516, 9.714], [6.332, 1.3, 5.411], [3.491, 4.098, 11.034], [5.314, 8.679, 8.619], [4.929, 1.329, 6.265], [4.633, 2.04, 11.911], [7.611, 3.915, 10.732], [1.188, 6.766, 13.309], [9.841, 3.925, 7.138], [6.046, 4.162, 11.01], [8.679, 1.21, 11.933], [0.928, 3.642, 11.609], [1.359, 10.039, 5.658], [8.41, 9.022, 7.605], [3.289, 8.158, 5.838], [5.456, 6.79, 6.634], [8.514, 5.006, 11.525], [3.045, 9.826, 7.851], [9.927, 9.384, 7.176], [4.431, 6.62, 10.218], [8.284, 3.799, 7.6], [2.218, 1.447, 10.781], [8.583, 1.349, 13.572], [10.483, 0.13, 6.303], [8.762, 6.405, 12.32], [7.74, 1.018, 6.185], [6.879, 6.454, 7.329], [4.402, 2.863, 6.345], [0.426, 1.409, 7.173], [10.162, 1.361, 11.273], [3.821, 6.833, 6.617], [3.861, 0.31, 5.575], [6.42, 2.928, 14.375], [7.984, 1.986, 16.231], [8.003, 7.577, 7.0], [0.567, 2.962, 7.564], [3.082, 6.84, 8.095], [0.839, 2.29, 10.655], [7.867, 2.301, 7.172], [8.279, 9.181, 9.197], [9.19, 0.723, 5.432], [6.716, 6.516, 8.948], [3.444, 5.372, 5.991], [4.472, 10.071, 8.624], [1.948, 3.514, 6.99], [2.742, 9.239, 15.102], [4.338, 0.085, 10.124], [2.856, 9.693, 6.22], [7.578, 6.722, 13.317], [7.829, 2.403, 11.292], [3.378, 5.787, 9.257], [6.45, 8.294, 10.932], [1.504, 1.654, 15.107], [8.104, 3.951, 9.192], [0.556, 2.949, 9.182], [3.469, 4.04, 6.94], [0.228, 8.25, 16.816], [7.447, 10.14, 6.967], [1.684, 6.42, 14.806], [4.79, 3.675, 11.933], [3.593, 10.234, 12.5], [2.06, 4.769, 11.28], [10.166, 6.162, 13.146], [3.98, 4.497, 8.445], [5.157, 0.792, 7.798], [1.892, 5.531, 9.867], [8.126, 10.212, 11.604], [3.646, 0.884, 11.348], [7.414, 4.981, 6.904], [8.007, 8.836, 10.75], [8.976, 7.654, 11.273], [7.006, 6.112, 18.217], [8.976, 3.699, 14.681], [7.335, 1.301, 18.101], [2.915, 1.624, 15.981], [8.878, 2.654, 18.57], [5.508, 6.591, 15.052], [6.864, 10.008, 17.377], [4.124, 10.099, 17.248], [1.797, 5.351, 17.968], [7.055, 4.748, 16.555], [1.938, 9.433, 22.282], [5.473, 7.667, 18.608], [1.936, 2.748, 20.757], [8.974, 4.019, 16.825], [5.436, 7.997, 20.762], [8.735, 9.049, 17.078], [3.686, 6.594, 20.276], [5.319, 5.105, 18.479], [8.938, 9.429, 22.287], [7.186, 9.116, 20.47], [1.936, 1.372, 22.229], [8.929, 7.827, 18.659], [2.04, 2.57, 18.677], [3.688, 0.083, 21.854], [2.135, 9.026, 17.048], [5.426, 4.646, 15.192], [1.937, 6.623, 22.232], [0.186, 9.116, 20.467], [0.189, 6.595, 20.276], [0.39, 0.853, 16.035], [0.186, 3.866, 20.464], [5.436, 2.749, 20.757], [7.188, 0.082, 21.855], [1.934, 4.181, 22.283], [7.185, 6.596, 20.276], [-0.257, 5.637, 16.31], [3.685, 1.345, 20.273], [7.187, 5.332, 21.856], [0.189, 1.344, 20.271], [8.937, 2.748, 20.756], [7.267, 7.521, 16.678], [5.438, 4.177, 22.286], [9.193, 0.183, 18.118], [3.686, 5.332, 21.858], [7.188, 1.344, 20.272], [5.41, 8.644, 16.772], [0.187, 5.332, 21.855], [8.937, 6.619, 22.23], [0.274, 1.53, 18.059], [3.687, 3.867, 20.469], [1.939, 7.757, 18.68], [8.937, 7.998, 20.761], [3.674, 4.744, 16.209], [3.69, 9.119, 20.466], [8.937, 1.368, 22.225], [8.904, 5.315, 18.413], [1.938, 7.999, 20.76], [3.526, 1.384, 18.064], [0.188, 0.083, 21.853], [1.29, 0.813, 13.711], [3.676, 6.134, 18.241], [8.759, 8.814, 15.04], [5.436, 9.426, 22.291], [1.149, 8.307, 12.897], [8.937, 4.179, 22.284], [0.352, 3.246, 16.955], [1.616, 4.651, 16.037], [1.811, 0.108, 18.215], [0.107, 6.59, 18.166], [5.438, 1.367, 22.224], [7.187, 3.867, 20.467], [5.434, 6.618, 22.232], [7.105, 7.787, 14.706], [5.447, 2.052, 18.398], [2.112, 9.715, 13.484], [4.649, 4.423, 13.325], [3.573, 7.098, 14.976], [5.785, 9.173, 14.794], [2.16, 5.882, 12.398], [1.368, 3.216, 14.602], [-0.084, 3.827, 13.486], [4.077, 0.185, 15.309], [3.626, 7.538, 16.789], [9.789, -0.002, 14.555], [5.284, 9.427, 13.007], [10.123, 7.254, 15.269]]}, "run_times": ["melt and quench of 2 cells with the learned potential PET-MAD, 64 runs (158 atoms): 2,067 to 6,569 s each on 4 vCPUs (AMD EPYC, Intel Xeon).", "r²SCAN relaxation, 126 runs (158 atoms): 96 to 869 s each on 16 vCPUs (AMD EPYC, Intel Xeon).", "HSE06 single point, 4 runs (158 atoms): 362 to 880 s each on 16 vCPUs (AMD EPYC, Intel Xeon)."]}